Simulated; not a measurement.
{"formula": "SnBiSb", "space_group": "P3m1", "property": "Bader charges", "method": {"name": "r²SCAN+rVV10, with Bader's analysis of the density", "program": "our DFT code", "known_error": "In our tests on over 100 crystals, our DFT code's and VASP's mean charges of an element differed by 0.01 e in the median, and by about 0.3 e at most, in perchlorates, where our DFT code's match a calculation with all the electrons."}, "notes": ["A Bader charge is not an oxidation state: in a salt it's usually smaller, and in an alloy it also counts how the atoms share the space.", "Our own script averages the atoms' charges, and gives any maximum of the density on a bond between two like atoms of a non-metal or metalloid to those atoms.", "Electrons between the atoms, as in an electride, count as an atom's unless the density has a maximum there.", "The values leave out spin–orbit coupling."], "values": {"mean_charges_e": {"Sn": 0.17, "Bi": 0.04, "Sb": -0.22}, "mean_basin_volumes_Å3": {"Sn": 27.4, "Bi": 31.8, "Sb": 31.4}}, "structure": {"cell": {"a": 4.386, "c": 5.442}, "sites": [["Sn", "1a", 0, 0, 0], ["Bi", "1b", "1/3", "2/3", 0.3418], ["Sb", "1c", "2/3", "1/3", 0.6934]], "relaxed_in": "r²SCAN+rVV10", "starting_structure": "a calculated one from the Alexandria database"}, "ground_state": {"method": "r²SCAN+rVV10", "program": "our DFT code", "energy_above_hull_meV_per_atom": 64, "magnetic_order": "none"}, "run_times": {"this_property": ["Our DFT code, r²SCAN+rVV10 single point with Bader charges (3 atoms, 2,250 k-points): 23 s on 4 vCPUs (AMD EPYC)."]}}